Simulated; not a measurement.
{"formula": "In6Ga7", "space_group": "R-3m", "property": "electric field gradients and quadrupole couplings", "method": {"name": "r²SCAN", "program": "dft", "known_error": "In our tests on 74 crystals, 83 quadrupole couplings of various elements lay typically 10% from the measured ones, and within 25% four times in five, though small ones can be far off."}, "notes": ["The gradients are for atoms at rest. Vzz is the tensor's principal value of largest size. A coupling is the size of eQVzz/h, for the isotope's tabulated quadrupole moment Q (Stone, IAEA, INDC(NDS)-0833, 2021). A site's number counts its element's sites in the structure's order.", "Spin–orbit coupling is left out, which can move the gradients at and beside In. In our tests it moved some heavy elements' by next to nothing, and Bi's in Bi₂Se₃ by over half."], "caution": "Some of these results are doubtful; see the notes after them.", "values": {"sites": {"In1": {"Vzz_1e21_V_per_m2": null}, "In2": {"Vzz_1e21_V_per_m2": null}, "In3": {"Vzz_1e21_V_per_m2": -3.17, "asymmetry": 0.0, "isotope": "115In", "quadrupole_coupling_size_MHz": 59.1, "highest_NQR_line_MHz": 9.85}, "Ga1": {"Vzz_1e21_V_per_m2": -1.96, "asymmetry": 0.0, "Vzz_axis": "along c", "isotope": "69Ga", "quadrupole_coupling_size_MHz": 8.11, "highest_NQR_line_MHz": 4.05}, "Ga2": {"Vzz_1e21_V_per_m2": -1.79, "asymmetry": 0.86, "Vzz_axis": "at right angles to c", "isotope": "69Ga", "quadrupole_coupling_size_MHz": 7.38, "highest_NQR_line_MHz": 4.12}}}, "structure": {"cell": {"a": 5.667, "c": 30.828}, "sites": [["In", "6c", 0, 0, 0.1653], ["In", "6c", 0, 0, 0.3431], ["In", "6c", 0, 0, 0.4501], ["Ga", "3a", 0, 0, 0], ["Ga", "18h", 0.1661, 0.8339, 0.7438]], "relaxed_in": "r²SCAN", "starting_structure": "a calculated one from the Alexandria database"}, "ground_state": {"method": "r²SCAN", "program": "dft", "energy_above_hull_meV_per_atom": 96, "magnetic_order": "none"}, "notes_on_the_results": {"notes": ["In 10²¹ V/m², Vzz comes out as +0.1 (asymmetry 0.00) at In1 and −0.88 (asymmetry 0.00) at In2. That isn't given as a value, since it changes much with the k-points.", "At Ga1, a coarser mesh of k-points changes the gradient by 10%.", "At Ga2, a coarser mesh of k-points changes the gradient by 8%.", "By Löwdin's projections, Ga1's p orbital along the axis of Vzz holds 0.61 electrons, and the two across it 0.61 each on average; Ga2's p orbital along the axis of Vzz holds 0.62 electrons, and the two across it 0.61 each on average. These counts move charge from anions to cations, so they compare only between sites with like neighbours, and to about 0.03 electron. In our tests an imbalance of under 0.2 electron followed the gradient poorly.", "At In3, a coarser mesh of k-points may change the gradient by up to a quarter, or by 0.04 × 10²¹ V/m² where it is small.", "Where the asymmetry is near 1, Vzz's sign and axis say little."]}, "run_times": {"this_property": ["r²SCAN single point with electric field gradients, 2 runs (13 atoms): 10 s (392 k-points) and 14 s (864 k-points) on 16 vCPUs (AMD EPYC).", "r²SCAN single point (13 atoms, 392 k-points): 12 s on 16 vCPUs (AMD EPYC).", "Together these used 9.6 vCPU-minutes."]}}